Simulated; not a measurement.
{"formula": "Tl4CeBi3S8", "space_group": "R-3m", "property": "refractive index and optical absorption", "method": {"name": "r²SCAN+rVV10 by independent particles, moved to HSE06's gap, without excitons, local fields, phonons or spin–orbit coupling", "program": "dft", "known_error": "In our test on PbTe, whose gap spin–orbit coupling nearly closes, this method falsely made it a solar cell of 28% efficiency."}, "notes": ["Spin–orbit coupling, which is left out, splits a partly filled f shell, and may change the gap and this spectrum markedly.", "The onsets share the error of HSE06's gap. We have no test on such magnets, and in our tests on 44 magnetic insulators of 3d metals HSE06 missed the measured gap by 0.7 eV on average.", "The remaining notes are on the crystal's structure and ground state.", "r²SCAN leaves the 4f electron of trivalent Ce at the Fermi level, which can make an insulator a metal. A partly filled 4f shell has several states in r²SCAN, and a calculation can end in one that is up to 0.1 eV per atom above the lowest.", "Beside the open 4f shell of trivalent Ce, Eu or Yb, the gap in r²SCAN+rVV10 usually opens at the 4f levels, and was 4 to 8 times too narrow in our tests on five oxides.", "r²SCAN+rVV10 can choose the wrong magnetic order, or give one to a crystal that really has none."], "caution": "Some of these results are doubtful; see the notes after them.", "structure": {"cell": {"a": 8.241, "c": 22.105}, "sites": [["Tl", "3a", 0, 0, 0], ["Tl", "9e", 0.5, 0, 0], ["Ce", "3b", 0, 0, 0.5], ["Bi", "9d", 0.5, 0, 0.5], ["S", "6c", 0, 0, 0.2375], ["S", "18h", 0.167, 0.833, 0.5701]], "relaxed_in": "r²SCAN+rVV10", "starting_structure": "a calculated one from the Alexandria database"}, "values": {"refractive_index_at_long_wavelengths": 3.18, "electronic_permittivity": 10.1, "refractive_index_at_589_nm": 3.46, "refractive_index_at_589_nm_by_polarisation": {"across c": 3.42, "along c": 3.53}, "birefringence_at_long_wavelengths": 0.009, "birefringence_at_589_nm": 0.11, "abbe_number": null, "onset_of_direct_absorption_at_1_per_μm_eV": 1.15, "onset_above_band_gap_eV": 0.0, "onset_of_direct_absorption_at_10_per_μm_eV": 1.15, "direct_absorption_at_589_nm_per_μm": 0.87, "efficiency_of_an_ideal_solar_cell_0.5_μm_thick_by_direct_absorption_percent": 27.7}, "ground_state": {"method": "r²SCAN+rVV10", "program": "dft", "energy_above_hull_meV_per_atom": 0, "magnetic_order": "antiferromagnetic", "kind_of_order_is_decided_in_this_method": false}, "notes_on_the_results": {"notes": ["Spin–orbit coupling takes much of r²SCAN+rVV10's gap, so this spectrum, which lacks it, may be far from the real one.", "Every transition is moved up by 0.88 eV, which makes the least direct gap 1.15 eV, as in HSE06. That is also its band gap. The calculated cell, of 32 atoms, is nearly 8 copies of a smaller one, whose bands it folds together, so the least direct gap here may be an indirect gap of that smaller cell.", "The transition across r²SCAN+rVV10's least direct gap is weak: its Kane energy 2|p|²/m is 0.13 eV, as a mean over polarisations (0.14 across c and 0.11 along c). The first transition at that point whose mean Kane energy is 1 eV or more lies 1.17 eV higher. But absorption is strong just above that gap, so the transition across the least direct gap doesn't describe the edge.", "Up to 8 eV, the mean ε₂, smoothed by 0.1 eV, has a peak of 23 at 4.3 eV.", "Light of 589 nm lies above the direct gap, so the index there is the real part of a complex one, which we haven't tested and which can change fast with the wavelength. The mean index rises by 0.4732 from 656 to 486 nm, for an Abbe number of 5.2, which doesn't count, since the crystal absorbs at or near those wavelengths.", "Sunlight (AM1.5G) offers 42.4 mA/cm² above the band gap of 1.15 eV, of which a film 500 nm thick on a mirror, with no reflection at its front, absorbs 35.3. With only the radiative loss of a perfect absorber with that gap, a film's efficiency would be 27.7%. That is as uncertain as the absorption near the edge.", "The shift exceeds the gap that it corrects, so the strength of the absorption near the edge is uncertain. Where that absorption is strong, the index is uncertain too, even at long wavelengths. In a magnet one shift for all transitions is crude, and those within an ion's own shell, which colour many such crystals, are missing. With Tl and Bi, spin–orbit coupling could lower the edge by anything from almost nothing to about 1.2 eV, and no value from this spectrum is corrected for that. If p, d or f levels of Tl and Bi form a band edge, spin–orbit coupling mixes them, which can brighten a weak or forbidden transition, though not one that parity forbids. r²SCAN+rVV10 misplaces the f levels of Ce, so the transitions from or to them are unreliable.", "The remaining notes are on the crystal's structure and ground state.", "The magnetic order is undecided, since the lowest states are too close to rank with confidence. The spins lie 8.2 Å or more apart and hardly couple, so they would be paramagnetic at all but the lowest temperatures."]}, "run_times": {"this_property": ["HSE06 single point with band energies (32 atoms, 15 k-points, bands at 7 k-points, spin-polarised): 32 min on 32 vCPUs (Intel Xeon).", "r²SCAN+rVV10 single point with independent-particle optics (32 atoms, 256 k-points, 179 empty bands, k·p interpolation between the k-points, spin-polarised): 4.6 h on 32 vCPUs (Intel Xeon).", "r²SCAN+rVV10 single point with independent-particle optics (32 atoms, 256 k-points, 1 k-point for the optics, 65 empty bands, spin-polarised): 12 min on 16 vCPUs (Intel Xeon).", "Together these used 168 vCPU-hours."]}}